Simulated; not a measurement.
{"formula": "Mg4Ta2O9", "space_group": "P-3c1", "property": "vacancy", "of": {"defect": "Mg vacancy", "site": ["Mg", "4d", "1/3", "2/3", 0.3094], "charge": 0}, "method": {"name": "r²SCAN supercell, relaxed in a fixed cell", "program": "dft", "known_error": "In 25 pure metals the vacancy's energy was 0.3 eV from the measured one on average and up to 1.1 eV off, and five vacancies other than O's in compounds with a gap were 0.2 to 1.1 eV too low; no alloy or metallic compound was checked, and of magnetic compounds only two oxides, whose O vacancies were 0.3 and 0.9 eV too high."}, "notes": ["Those differ slightly, which adds to the error of any difference between the runs, and can by itself fail a check.", "It is in a supercell of 120 atoms that repeats every 10.3 Å.", "In the compound the chemical potential of Mg is at most its element's, and wherever it is lower, the vacancy costs less by as much.", "Only the neutral defect was calculated, though in a crystal with a gap a charged one may cost less.", "An element's sites are numbered in the order in which the structure lists them.", "The values leave out spin–orbit coupling.", "The remaining notes are on the crystal's structure and ground state.", "In a wide-gap oxide of Ti, V, Nb, Ta, Mo or W, the gap in r²SCAN is typically 0 to 15% below the measured edge of absorption, by our tests."], "caution": "Some of these results are doubtful; see the notes after them.", "values": {"formation_energy_with_its_atom_put_in_its_element_eV": 9.16, "the_same_with_no_atom_moved_eV": 10.18, "element_as": "hcp Mg (space group P6_3/mmc)", "change_of_net_moment_muB": 2.0}, "structure": {"cell": {"a": 5.156, "c": 14.03}, "sites": [["Mg", "4d", "1/3", "2/3", 0.0162], ["Mg", "4d", "1/3", "2/3", 0.3094], ["Ta", "4c", 0, 0, 0.1426], ["O", "6f", 0.2885, 0, 0.25], ["O", "12g", 0.0287, 0.3467, 0.9153]], "relaxed_in": "r²SCAN", "starting_structure": "a measured one from the Crystallography Open Database"}, "ground_state": {"method": "r²SCAN", "program": "dft", "energy_above_hull_meV_per_atom": 0, "magnetic_order": "none"}, "notes_on_the_results": {"notes": ["Of the sites that DFT relaxed, the cheapest is Mg2.", "Relaxing moves the nearest atoms: 6 O by 0.17 Å outwards on average.", "The crystal's gap in r²SCAN is 4.85 eV, and the vacancy leaves 2.0 empty states in it, about 0.6 eV above the valence band (from 0.2 to 0.7 eV in this cell). Its filled levels lie up to about 0.3 eV above the valence band.", "Many real oxides, nitrides and halides trap a hole on one or two anions beside a cation's vacancy, and a functional without exact exchange tends to spread it. So such a vacancy's empty levels may lie much deeper in the gap, and nothing here shows that it is a shallow acceptor.", "A learned potential (PET-OMat) gave DFT its first guesses, and found no other low minimum by pushing the atoms around this vacancy. Eight further starting structures for DFT had a new bond between two of the vacancy's anions. Those gave no clearly lower form. Also relaxed: Mg2 from a starting structure with bonded anions, 0.55 eV higher (its largest move is O's 1.04 Å, its shortest new contact is O–O at 1.49 Å and its highest filled level lies about 0.6 eV above the valence band); Mg1 from a starting structure with bonded anions, 0.73 eV higher (its largest move is O's 0.91 Å and its shortest new contact is O–O at 1.48 Å); Mg1 from its first guess, 0.96 eV higher (its largest move is O's 0.17 Å); Mg2 from a starting structure with bonded anions, 1.24 eV higher; Mg2 from a starting structure with bonded anions, 1.36 eV higher; Mg2 from a starting structure with bonded anions, 1.40 eV higher; Mg1 from a starting structure with bonded anions, 1.72 eV higher; Mg1 from a starting structure with bonded anions, 1.74 eV higher; Mg1 from a starting structure with bonded anions, 2.79 eV higher."]}, "run_times": {"this_property": ["The learned potential PET-OMat, relaxations of a supercell with a vacancy (119 atoms, 2 defect positions): 2.1 min on 16 vCPUs (AMD EPYC).", "r²SCAN relaxation in a fixed cell, 13 runs (9 k-points): from 47 s (120 atoms, 5 steps) to 2.5 min (119 atoms, 9 steps) on 16 vCPUs (AMD EPYC), summing to 22 min.", "r²SCAN single point, 25 runs (119 atoms, spin-polarised): from 56 s to 3.0 min (both of those: 9 k-points) on 16 vCPUs (AMD EPYC), summing to 38 min.", "r²SCAN single point (30 atoms, 72 k-points): 15 s on 4 vCPUs (Intel Xeon 6975P-C).", "r²SCAN single point, 2 runs (119 atoms, 9 k-points, spin-polarised): 8.9 to 10 min each on 16 vCPUs (AMD EPYC).", "Together these used 22 vCPU-hours.", "Its runs, timed or not, include those on the perfect crystal, but not any shared ones behind its element's energy."]}}